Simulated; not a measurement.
{"formula": "Ba2LuReO6", "space_group": "Fm-3m", "property": "relaxed structure and formation energy", "method": {"name": "r²SCAN", "program": "dft", "known_error": "On oxides and halides in our tests, it missed measured formation enthalpies by 0.07 eV per atom and volumes by 1% on average. Its competing phases and elements may have used any of our builds. Put on one zero, their energies agreed within 0.13 meV per atom in nine of ten, but about one magnetic run in fifty ended in another state."}, "notes": ["A learned potential took the relaxation's first steps, and DFT finished it. No distortion of lower symmetry was looked for, except any that an order of spins or orbitals brings, so the crystal may be unstable against one.", "The values with spin–orbit coupling rest on a further run, with no atom moved and the spins started along c. All the others leave it out.", "The hull is built from a list of measured and predicted phases of these elements, in the same method. Most of those were relaxed by a learned potential and then loosely by DFT, which in a few left the potential's cell as it was.", "In our tests the cohesive energies of 22 transition metals missed by 0.4 eV per atom on average, and a compound carries its elements' errors in proportion.", "The states at the Fermi level are averaged over about 0.1 eV.", "The formation energy is relative to bcc Ba, hcp Lu (ferromagnetic in r²SCAN, unlike the real metal; the moments lower that metal by about 25 meV per Lu atom), hcp Re and O₂ molecules.", "Without a U, r²SCAN can turn an insulating oxide or halide with moments into a metal.", "The magnetic orders were compared without spin–orbit coupling, which is strong on Re, and can change which is lowest.", "r²SCAN can give a metal moments that are too large, or that the real one lacks, and can choose the wrong order."], "structure": {"cell": {"a": 8.308}, "sites": [["Ba", "8c", 0.25, 0.25, 0.25], ["Lu", "4a", 0, 0, 0], ["Re", "4b", 0.5, 0.5, 0.5], ["O", "24e", 0.2632, 0, 0]], "relaxed_in": "r²SCAN", "before_relaxation": {"source": "a calculated one from the Materials Project", "space_group": "C2/m", "cell": {"a": 10.259, "b": 5.924, "c": 5.925, "beta": 125.25}, "sites": [["Ba", "4i", 0.2502, 0, 0.7497], ["Lu", "2a", 0, 0, 0], ["Re", "2d", 0, 0.5, 0.5], ["O", "4i", 0.262, 0, 0.2503], ["O", "8j", 0.0058, 0.2618, 0.2682]]}}, "values": {"formation_energy_eV_per_atom": -2.934, "energy_above_hull_meV_per_atom": 0, "cohesive_energy_eV_per_atom": 6.23, "band_gap_eV": 0.0, "states_at_fermi_level_per_eV_per_atom": 0.43, "unenhanced_sommerfeld_coefficient_mJ_per_K2_per_mol_of_atoms": 1.0, "density_g_per_cm3": 8.48, "volume_Å3_per_atom": 14.34, "magnetic_order": "antiferromagnetic", "kind_of_order_is_decided_in_this_method": true, "net_moment_μB_per_formula_unit": 0.0, "formation_energy_with_spin_orbit_eV_per_atom": -2.931, "band_gap_with_spin_orbit_eV": 0.0, "states_at_fermi_level_with_spin_orbit_per_eV_per_atom": 0.37, "dimensions_of_bonding": 3, "is_polar": false, "nearest_neighbours_Å": {"Re–O": 1.97, "Lu–O": 2.19, "Ba–O": 2.94}, "neighbours": {"Ba": "12 O at 2.94 Å [BaO₁₂ cuboctahedron]", "Lu": "6 O at 2.19 Å [LuO₆ octahedron]", "Re": "6 O at 1.97 Å [ReO₆ octahedron]", "O": "1 Re at 1.97 Å, 1 Lu at 2.19 Å and 4 Ba at 2.94 Å"}, "shortest_distances_of_other_pairs_Å": {"Ba–Lu": 3.6, "Ba–Re": 3.6}, "lowest_mixture_of_other_formulas": [{"formula": "Ba6Lu2Re3O18", "space_group": "R-3m", "share_of_atoms": 0.806, "formation_energy_eV_per_atom": -2.839, "structure_is_by_analogy": true}, {"formula": "Ba3Lu4O9", "space_group": "R3", "share_of_atoms": 0.178, "formation_energy_eV_per_atom": -3.486, "structure_is_from": "the Materials Project"}, {"formula": "Re", "share_of_atoms": 0.017}], "energy_above_that_mixture_meV_per_atom": -27}, "notes_on_the_results": {"notes": ["The crystal's relaxation began in space group C2/m with 10 atoms in the primitive cell, and ended within 0.03 Å of the higher symmetry of space group Fm-3m.", "Through its 12 O, Ba shares faces with 6 Ba, 4 Lu and 4 Re, and corners with 12 Ba. Through its 6 O, Lu shares faces with 8 Ba, and corners with 6 Re. Through its 6 O, Re shares faces with 8 Ba, and corners with 6 Lu.", "No other structure of this formula was found to lie lower.", "The relaxed crystal is itself among the listed phases, one built by analogy with a form of Ba₂ErReO₆."]}, "run_times": {"relaxation_and_ground_state": ["r²SCAN single point, 5 runs (10 atoms): from 15 s (5×5×5 k-mesh, light settings) to 55 s (192 k-points, spin-polarised, light settings) on 4 vCPUs (Intel Xeon), summing to 2.3 min.", "r²SCAN single point, 3 runs (spin-polarised, light settings): from 13 s (20 atoms, 64 k-points) to 1.7 min (40 atoms, 48 k-points) on 16 vCPUs (Intel Xeon), summing to 2.3 min.", "r²SCAN relaxation, 6 runs (spin-polarised): from 19 s (10 atoms, 300 k-points, 6 steps) to 1.7 min (20 atoms, 192 k-points, 8 steps) on 16 vCPUs (Intel Xeon), summing to 5.4 min.", "r²SCAN single point with band energies (20 atoms, 288 k-points, bands at 232 k-points, spin-polarised): 1.8 min on 16 vCPUs (Intel Xeon).", "r²SCAN single point with density of states (20 atoms, 64 k-points, 512-point k-mesh for the density of states, spin-polarised): 78 s on 16 vCPUs (Intel Xeon).", "r²SCAN+SOC single point with density of states (20 atoms, 64 k-points, 512-point k-mesh for the density of states): 3.6 min on 16 vCPUs (Intel Xeon).", "Together these used 4.0 vCPU-hours."]}}